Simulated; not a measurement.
{"formula": "NaCaHgBi", "space_group": "F-43m", "property": "relaxed structure and formation energy", "method": {"name": "r²SCAN+rVV10", "program": "dft"}, "notes": ["A learned potential took the relaxation's first steps, and DFT finished it. No distortion of lower symmetry was looked for, except any that an order of spins or orbitals brings, so the crystal may be unstable against one.", "The values with spin–orbit coupling rest on a further run, with no atom moved. All the others leave it out.", "The hull is built from a list of measured and predicted phases of these elements, in the same method. Most of those were relaxed by a learned potential and then loosely by DFT, which in a few left the potential's cell as it was.", "Without spin–orbit coupling, which lowers free atoms of Tl, Pb, Bi and Po, the cohesive energy is too high.", "Our list of phases has no other structure of this formula, so none was compared.", "Its two gaps alone don't show whether spin–orbit coupling has inverted the bands.", "Without spin–orbit coupling, the gap in r²SCAN+rVV10 of a compound of Pb, Bi or Po can be far wider than the real one, as it is in PbTe and Bi₂Te₃.", "With spin–orbit coupling a gap in r²SCAN+rVV10 is usually too narrow, unless the bands are inverted, so it needn't be nearer the real one than the gap without."], "caution": "Some of these results are doubtful; see the notes after them.", "structure": {"cell": {"a": 7.599}, "sites": [["Na", "4a", 0, 0, 0], ["Ca", "4b", 0.5, 0.5, 0.5], ["Hg", "4c", 0.25, 0.25, 0.25], ["Bi", "4d", 0.75, 0.75, 0.75]], "relaxed_in": "r²SCAN+rVV10", "before_relaxation": {"source": "a calculated one from the Alexandria database", "space_group": "F-43m", "cell": {"a": 7.709}, "sites": [["Na", "4a", 0, 0, 0], ["Ca", "4b", 0.5, 0.5, 0.5], ["Hg", "4c", 0.25, 0.25, 0.25], ["Bi", "4d", 0.75, 0.75, 0.75]]}}, "values": {"formation_energy_eV_per_atom": -0.673, "energy_above_hull_meV_per_atom": 0, "cohesive_energy_eV_per_atom": 2.33, "band_gap_eV": 0.4, "gap_is_direct": true, "least_direct_gap_eV": 0.4, "density_g_per_cm3": 7.15, "volume_Å3_per_atom": 27.42, "magnetic_order": "none", "formation_energy_with_spin_orbit_eV_per_atom": -0.668, "band_gap_with_spin_orbit_eV": 0.07, "least_direct_gap_with_spin_orbit_eV": 0.07, "dimensions_of_bonding": 3, "is_polar": false, "nearest_neighbours_Å": {"Ca–Hg": 3.29, "Na–Bi": 3.29, "Na–Hg": 3.29}, "neighbours": {"Na": "4 Hg at 3.29 Å, 4 Bi at 3.29 Å and 6 Ca at 3.80 Å", "Ca": "4 Hg at 3.29 Å, 4 Bi at 3.29 Å and 6 Na at 3.80 Å", "Hg": "4 Ca at 3.29 Å and 4 Na at 3.29 Å", "Bi": "4 Na at 3.29 Å and 4 Ca at 3.29 Å"}, "shortest_distances_of_other_pairs_Å": {"Hg–Bi": 3.8}, "lowest_mixture_of_other_formulas": [{"formula": "NaHg2", "space_group": "P6/mmm", "share_of_atoms": 0.357, "formation_energy_eV_per_atom": -0.263, "structure_is_from": "the Materials Project"}, {"formula": "NaCaBi", "space_group": "Pnma", "share_of_atoms": 0.321, "formation_energy_eV_per_atom": -0.839, "structure_is_by_analogy": true}, {"formula": "Ca11Bi10", "space_group": "I4/mmm", "share_of_atoms": 0.25, "formation_energy_eV_per_atom": -0.98, "structure_is_from": "the Materials Project"}, {"formula": "Na2CaHgBi2", "space_group": "Pmc2_1", "share_of_atoms": 0.071, "formation_energy_eV_per_atom": -0.578, "structure_is_from": "Alexandria"}], "energy_above_that_mixture_meV_per_atom": -23}, "notes_on_the_results": {"notes": ["With a gap as narrow as this crystal's, r²SCAN+rVV10 can put the wrong valley lowest, as it does in Ge.", "The formation energy is relative to bcc Na, fcc Ca, solid Hg and rhombohedral Bi.", "No moments survive from a start with parallel spins.", "The band gap is direct, at L."], "on_the_method": {"known_error": "On compounds with a large volume per atom in our tests, it missed measured formation enthalpies by 0.06 eV per atom and volumes by 1.7% on average. Its competing phases and elements may have used any of our builds. Put on one zero, their energies agreed within 0.13 meV per atom in nine of ten, but about one magnetic run in fifty ended in another state."}}, "run_times": {"relaxation_and_ground_state": ["The learned potential PET-MAD, first guess at the structure, which DFT may not use (4 atoms): 20 s on 4 vCPUs (AMD EPYC).", "r²SCAN+rVV10 single point, 6 runs (4 atoms): from 6 s (5×5×5 k-mesh, light settings) to 12 s (7×7×7 k-mesh) on 4 vCPUs (Intel Xeon), summing to 51 s.", "r²SCAN+rVV10 relaxation (4 atoms, 6×6×6 k-mesh, 4 steps): 12 s on 4 vCPUs (Intel Xeon).", "r²SCAN+rVV10 single point with band energies, 3 runs (4 atoms, 6×6×6 k-mesh): from 7 s (bands at 12 k-points) to 10 s (bands at 46 k-points) on 4 vCPUs (Intel Xeon), summing to 24 s.", "r²SCAN+rVV10+SOC single point with band energies (4 atoms, 5×5×5 k-mesh, bands at 6 k-points): 13 s on 4 vCPUs (Intel Xeon).", "r²SCAN+rVV10+SOC single point with band energies (4 atoms, 5×5×5 k-mesh, with a search for the band edges over many further k-points): 6 s on 16 vCPUs (Intel Xeon).", "Together these used 9.6 vCPU-minutes."]}}